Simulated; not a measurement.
{"formula": "Ba3SrMg3", "space_group": "Cmmm", "property": "plasma frequency and Fermi velocity", "method": {"name": "r²SCAN", "program": "The DFT code and BoltzTraP2 26.3.1", "known_error": "In our tests on 28 metals, its plasma frequencies missed the measured ones by 13% in the median and were mostly too high, most of all in the magnets Fe and FeSn, at 1.7 and 2.6 times the measured."}, "notes": ["BoltzTraP2 interpolated the bands from 1064 irreducible k-points. The sums over the Fermi surface are at 300 K, without spin–orbit coupling. The plasma frequency is Drude's, unscreened. All electrons are taken to have one mean free path λ, which isn't calculated. Correlations that make electrons heavier are left out.", "These are the figures of the magnetic order that is given, and can change much with that order."], "caution": "The crystal's structure or ground state is in some doubt; see the notes after the results.", "values": {"plasma_frequency_eV": 2.16, "rms_fermi_velocity_1e5_m_per_s": 3.3, "resistivity_times_mean_free_path_1e-16_ohm_m2": 36.9, "lowest_plasma_frequency_eV": 1.99, "highest_plasma_frequency_eV": 2.37, "resistivity_times_mean_free_path_along_best_axis_1e-16_ohm_m2": 31.4, "resistivity_times_mean_free_path_along_worst_axis_1e-16_ohm_m2": 42.7}, "structure": {"cell": {"a": 11.783, "b": 12.671, "c": 8.615}, "sites": [["Ba", "4g", 0.2632, 0, 0], ["Ba", "4h", 0.2679, 0, 0.5], ["Ba", "4i", 0, 0.2302, 0], ["Sr", "4j", 0, 0.2288, 0.5], ["Mg", "4k", 0, 0, 0.2577], ["Mg", "8m", 0.25, 0.25, 0.2599]], "relaxed_in": "r²SCAN", "starting_structure": "a calculated one from the Alexandria database"}, "ground_state": {"method": "r²SCAN", "program": "dft", "energy_above_hull_meV_per_atom": 66, "magnetic_order": "antiferromagnetic"}, "notes_on_the_results": {"notes": ["The plasma frequency is 2.37 eV along c, 2.09 along a and 1.99 along b, with a root mean square of 2.16. On their own k-mesh, these sums have 0.75 states per eV and atom at the Fermi level.", "The resistivity times λ is 31.4 × 10⁻¹⁶ Ω m² along c, 38.5 along a and 42.7 along b, with a harmonic mean of 36.9.", "The remaining notes are on the crystal's structure and ground state.", "Only some starts reach its moments, and DFT often gives such a metal moments that the real one lacks, so this one's may not be real."]}, "run_times": {"this_property": ["r²SCAN single point with band energies, 10 runs (14 atoms, 144 k-points, spin-polarised): from 67 s (bands at 72 k-points) to 3.6 min (bands at 532 k-points) on 16 vCPUs (AMD EPYC), summing to 25 min.", "BoltzTraP2, band interpolation and Boltzmann transport, 5 runs (14 atoms, 22 bands): from 3 s (72 irreducible k-points) to 9 s (1,064 irreducible k-points) on 4 vCPUs (Intel Xeon), summing to 24 s.", "Together these used 6.7 vCPU-hours."]}}